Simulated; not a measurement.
{"formula": "WSe2", "space_group": "R3m", "property": "pair of antisites", "of": {"defect": "Se and W on each other's sites", "charge": 0}, "method": {"name": "r²SCAN+rVV10 supercell, relaxed in a fixed cell", "program": "dft", "known_error": "It wasn't checked against measurement; in our tests larger cells changed it by up to 0.52 eV, and may change it by more where the two atoms aren't neighbours or leave their sites."}, "notes": ["Two nearby atoms of unlike elements, from among Se and W, were exchanged in a supercell of 75 atoms that repeats every 11.6 Å, and all atoms were relaxed in the fixed cell.", "Only the neutral defect was calculated, though in a crystal with a gap a charged one may cost less.", "An element's sites are numbered in the order in which the structure lists them.", "The values leave out spin–orbit coupling.", "The remaining notes are on the crystal's structure and ground state.", "The gap in r²SCAN+rVV10 is typically 20 to 30% too narrow, by our tests.", "With spin–orbit coupling a gap in r²SCAN+rVV10 is usually too narrow, so it needn't be nearer the real one than the gap without."], "structure": {"cell": {"a": 3.302, "c": 19.741}, "sites": [["W", "3a", 0, 0, 0], ["Se", "3a", 0, 0, 0.2491], ["Se", "3a", 0, 0, 0.4177]], "relaxed_in": "r²SCAN+rVV10", "starting_structure": "a calculated one from the Alexandria database"}, "values": {"energy_to_exchange_two_nearby_atoms_eV": 8.54}, "ground_state": {"method": "r²SCAN+rVV10", "program": "dft", "energy_above_hull_meV_per_atom": 0, "magnetic_order": "none"}, "notes_on_the_results": {"notes": ["The cheapest pair is Se1–W (2.53 Å), whose exchange takes 8.54 eV.", "The mean distance to the atoms that were nearest to each site goes from 2.53 to 2.46 Å with W on Se1's site (1 Se and 2 W, which end at 2.32 to 2.53 Å) and from 2.53 to 2.93 Å with Se on W's site (1 W and 5 Se, which end at 2.32 to 3.41 Å). Those atoms are each site's nearest before the swap, and needn't be so afterwards. The distances that shorten by 0.4 Å or more, to under 3.6 Å, are 2 Se–W from 3.30 to 2.60 Å, 1 W–W from 4.16 to 3.40 Å, 1 Se–W from 3.77 to 3.13 Å and 2 Se–Se from 4.16 to 3.46 Å. In all, 1 Se and 1 W move by 1.0 to 1.3 Å.", "The crystal's gap in r²SCAN+rVV10 is 1.16 eV, and the swap leaves 4.0 empty states in it, about 0.8 eV above the valence band. Its filled levels lie up to about 0.2 eV above the valence band.", "A learned potential (PET-OMat) finds that Se1–W (2.53 Å) goes back, so DFT started that pair from the undistorted crystal. Also relaxed: Se2–W (2.53 Å), 0.12 eV higher; Se1–W (4.16 Å) from a pushed guess, 1.11 eV higher; Se2–W (4.16 Å) from a pushed guess, 1.21 eV higher; Se1–W (4.16 Å) from its first guess, 1.34 eV higher; Se2–W (4.16 Å) from its first guess, 1.46 eV higher. The relaxation kept any symmetry that the pair has, which may be all that stops its atoms from going back."]}, "run_times": {"this_property": ["The learned potential PET-OMat, relaxations of a supercell with an antisite pair, 2 runs (75 atoms, 2 defect positions): 37 to 42 s each on 16 vCPUs (AMD EPYC).", "r²SCAN+rVV10 relaxation in a fixed cell, 8 runs (75 atoms, 4 k-points): from 40 s (4 steps) to 63 s (14 steps) on 16 vCPUs (AMD EPYC), summing to 6.2 min.", "r²SCAN+rVV10 single point, 16 runs (75 atoms): from 33 s (4 k-points, spin-polarised) to 2.5 min (3×3×3 k-mesh) on 16 vCPUs (AMD EPYC), summing to 16 min.", "r²SCAN+rVV10 single point (3 atoms, 675 k-points): 7 s on 4 vCPUs (AMD EPYC).", "Together these used 6.3 vCPU-hours.", "Its runs, timed or not, include those on the perfect crystal."]}}